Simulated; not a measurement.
{"property": "adsorption energy", "adsorbate": "HfCl4", "adsorbate_name": "hafnium tetrachloride", "adsorbate_formula": "Cl4Hf", "surface": "bare Ru(0001)", "series": ["Adsorption of compounds of Hf on bare Ru(0001), changing the ligands", "Adsorption of the compounds MCl4 on bare Ru(0001), changing the central atom M", "Adsorption of HfCl4 on the close-packed faces of bare metals, changing the metal", "Adsorption of HfCl4 on the metals, nitrides and oxides that meet in selective deposition, changing the surface", "Adsorption of HfCl4 on Ru(0001), changing how the surface is ended"], "definition": "The energy of the slab with one adsorbate, less those of the relaxed clean slab and the free adsorbate, so that a negative one means binding. It has no zero-point, thermal or spin–orbit term.", "method": "Plane-wave PAW DFT, with a dipole correction and Gaussian smearing of 0.2 eV, extrapolated to none. r²SCAN+rVV10 relaxed the slabs at a cutoff of 570 eV with a shifted 2×2 mesh, and their energies are single points with a shifted 3×3 mesh. rev-vdW-DF2 and vdW-DF2 each relaxed the lowest structure and its references again, with no search of its own (so a looser form may be lower in it) and with the slab scaled to its own lattice, at 510 eV (570 for vdW-DF2). The free adsorbate is in a box, at Γ with 0.01 eV of smearing. The DFT code's cutoffs are the middle of a smooth edge, and its single points have its search for lower electronic states. The slab's runs have no spin.", "slab": "The slab was cut from the bulk crystal, with 4 atomic layers. The lowest 2 are held at the bulk's places. Its cell has 64 Ru, and one adsorbate on one side, which is 0.99 per nm².", "search": "The learned potential PET-MAD with D3 and another learned potential proposed poses from 208 starts and 72 further moves. DFT took a few steps in 10 trials, and went on to relax 4. The search was for the whole molecule, and didn't look for its reactions, whose products may lie much lower. Starts were put in contact, so a barrier may lie between the gas and a structure here.", "known_errors": "Against 16 measured energies of NH₃ and small organic molecules on Cu, Ag, Au and Pt, r²SCAN+rVV10 failed our check. It missed them by 0.22 eV on average (31% of their mean), always binding too strongly, and changes between like cases by 0.22 eV (42%). The other methods' errors in the energies were 11% in rev-vdW-DF2, 34% in vdW-DF2 and 55% in RPBE (4 cases). None of those adsorbates had Cl or Hf. Against the RPA on its own structures, on Cu, Ru, Mo and TiN, r²SCAN+rVV10 bound molecules more strongly by 0.42 eV on average (44%, in 38 cases), and atoms and radicals by 0.45 eV (12%, in 17). rev-vdW-DF2 did so by 21% and 13%. In 70 random cases, two searches that were at least as thorough as this one differed by over 0.05 eV in five (by up to 1.2 eV, or about 50%), and in a sixth only one of them found a minimum with the molecule whole. So a lower structure is missed in a few per cent or more. In 25 cases, 1.3 to 2 times the area moved the energy by 0.02 eV on average (1%), and 0.19 at most. On ten metallic faces two more held layers moved CO's and O's energies by 0.06 eV on average (2%), and by 0.13 at most.", "adsorption_energy_eV": {"r²SCAN+rVV10": -2.91, "rev-vdW-DF2": -2.47, "vdW-DF2": -1.42}, "agreement": "The 3 functionals agree on the sign. They span 1.49 eV, or 51% of r²SCAN+rVV10's value.", "log10_of_the_desorption_rate_per_s": {"about": "Only an estimate, which takes the binding energy for the barrier. Its prefactor of 1e16 per second is assumed, and could be off by two or three powers of ten. Each 0.1 eV of error in the energy is about another, and r²SCAN+rVV10 mostly binds too strongly, so the true rate is probably higher, and may lie outside the range. A reaction may come first.", "150 °C": {"r²SCAN+rVV10": -19, "range_over_the_functionals": [-19, -1]}, "300 °C": {"r²SCAN+rVV10": -10, "range_over_the_functionals": [-10, 4]}}, "in_r²SCAN+rVV10": {"geometry": {"about": "A bond here is a distance within 0.4 Å of the sum of two covalent radii, or 0.3 Å with H.", "binding": "Its Hf is bonded to 2 Ru of the surface; 3 of its Cl are each bonded to 1 Ru of the surface.", "bonds_to_the_surface": {"adsorbate Hf (which had bonds to 4 Cl) to surface Ru": {"ang": [2.54, 3.05], "bond_index_ICOBI": [0.88, 0.19]}, "adsorbate Cl (which had bonds to 1 Hf) to surface Ru": {"ang": [2.45, 2.46, 2.46], "bond_index_ICOBI": [0.29, 0.3, 0.3]}}, "height_of_its_lowest_Hf_over_the_outermost_Ru_ang": 2.36, "its_most_changed_bonds_free_and_adsorbed_ang": {"Hf–Cl": [[2.3, 2.521], [2.3, 2.513], [2.3, 2.512], [2.3, 2.338]]}, "largest_move_in_the_slab_but_for_H_ang": {"Ru": 0.07}, "shortest_distance_to_its_periodic_images_ang": 6.65}, "parts_of_the_energy_eV": {"straining_the_slab": 0.16, "straining_the_adsorbate": 2.81, "joining_the_two_in_those_shapes": -5.88}, "rVV10's_term_within_the_whole_eV": -0.81, "bader_charges_e": {"net_on_the_adsorbate's_atoms": -0.32, "at_its_closest_bonds_before_and_after": {"adsorbate Hf (which had bonds to 4 Cl)": [2.39, 2.11], "adsorbate Cl (which had bonds to 1 Hf)": [-0.6, -0.59], "surface Ru": [-0.06, -0.41]}}, "dipole_of_the_free_adsorbate_debye": 0.01, "work_function_clean_and_covered_eV": [5.15, 5.31], "d_band_centre_of_the_clean_site_from_the_fermi_level_eV": {"Ru": -1.59}, "vibrations": {"about": "Harmonic and unscaled. The slab is fixed but for atoms bonded to the adsorbate (unless 6.5 or more times as heavy as their partner), so some modes are partly the slab's. The zero-point change is with all of it fixed. The adsorbed list has only modes with over 12% of their kinetic energy on the adsorbate, so it may lack the Hf–Ru stretching against the surface, in which mostly the slab's lighter atom moves. Modes against the surface are rough, and those under 100 cm⁻¹ aren't listed.", "free_per_cm": [398, 396, 396, 383, 103, 103, 103, 103, 103], "adsorbed_per_cm": [356, 278, 267, 262, 246, 225, 219, 208, 149, 145, 141, 140, 109], "change_of_zero_point_energy_on_adsorption_eV": 0.02}, "other_relaxed_structures": [{"binding": "Its Hf is bonded to 1 Ru of the surface; 2 of its Cl are each bonded to 1 Ru of the surface; 2 of its Cl are each bonded to 2 Ru of the surface.", "closest_bonds": ["adsorbate Hf (which had bonds to 4 Cl) to surface Ru, 2.40 Å", "adsorbate Cl (which had bonds to 1 Hf) to surface Ru, 2.57 Å"], "energy_from_the_same_zero_eV": -2.87}], "structure": {"about": "In Å, from the slab's nearest atom, with z along the outward normal.", "cell_ang": [[10.788, 0.0, 0.0], [-5.394, 9.343, 0.0], [0.0, 0.0, 27.0]], "adsorbate": ["Hf 0.98 -1.69 2.33", "Cl 3.00 -0.20 2.47", "Cl -1.33 -2.66 2.48", "Cl 1.87 -3.24 3.84", "Cl -0.26 0.50 2.38"], "nearest_atoms_of_the_slab": ["Ru 0.00 0.00 0.00", "Ru -1.34 -2.42 0.03", "Ru 2.74 -0.06 0.02", "Ru 1.40 -2.44 -0.06", "Ru -1.35 2.29 -0.04", "Ru 1.38 2.31 -0.04", "Ru -2.71 -0.04 -0.03", "Ru 5.44 -0.05 -0.04", "Ru 4.07 -2.43 -0.03", "Ru -2.68 -4.75 -0.03", "Ru 0.03 -4.75 -0.03", "Ru 4.08 2.30 -0.03", "Ru -4.05 -2.39 -0.03"]}}, "as_the_other_functionals_relaxed_it": {"rev-vdW-DF2": {"lattice_longer_by_percent": 0.5, "bond_from_its_Hf_to_Ru_ang": 2.56}, "vdW-DF2": {"lattice_longer_by_percent": 3.6, "bond_from_its_Hf_to_Ru_ang": 2.64}}, "orbital_levels_from_the_vacuum_eV": {"about": "An empty level within 1.2 eV of the vacuum is left out.", "r²SCAN+rVV10": {"free_adsorbate": {"highest_filled": -8.66, "lowest_empty": -2.77}}}, "runs_below": "They are those on the slab with its adsorbate, and any that ran out of memory. The references' had like inputs, and are left out with their warnings. The first steps were stopped after six on purpose, which the DFT code can call a failure.", "run_times": ["relaxations with a learned potential, and not DFT, 2 runs (69 atoms): 1 to 19 s each on one shared H100.", "anneals by molecular dynamics, and relaxations with a learned potential, and not DFT (69 atoms): 32 s on one shared H100.", "search for poses with the learned potential PET-MAD-S 1.6.0 and D3 (69 atoms): 512 s on 16 vCPUs (Intel Xeon).", "r²SCAN+rVV10 first steps from several poses in the DFT code, 3 runs (69 atoms): 296 to 649 s each on 8 vCPUs (AMD EPYC).", "r²SCAN+rVV10 relaxation, 2 runs (69 atoms): 127 to 150 s each on 8 vCPUs (AMD EPYC).", "r²SCAN+rVV10 forces at displaced structures, for vibrations, in the DFT code (69 atoms): 2,739 s on 8 vCPUs (AMD EPYC).", "run in the DFT code that needed more memory: 380 s on 8 vCPUs (AMD EPYC).", "r²SCAN+rVV10 single point (69 atoms): 276 s on 16 vCPUs (AMD EPYC).", "r²SCAN+rVV10 single point (69 atoms): 293 s on 8 vCPUs (AMD EPYC).", "rev-vdW-DF2 relaxation (69 atoms): 93 s on 8 vCPUs (AMD EPYC).", "rev-vdW-DF2 single point (69 atoms): 67 s on 8 vCPUs (AMD EPYC).", "vdW-DF2 relaxation (69 atoms): 136 s on 8 vCPUs (AMD EPYC).", "vdW-DF2 single point (69 atoms): 114 s on 8 vCPUs (AMD EPYC)."]}